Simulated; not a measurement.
{"material": "amorphous Si₇₁Ba₁₉P₁₀ oxide", "nominal_atomic_percent": {"Ba": 6.64, "O": 65.03, "P": 3.5, "Si": 24.83}, "how_its_cells_were_made": "The learned potential PET-MAD-S 1.6 cooled 6 melts of about 101 atoms (starting temperature 3800 to 4500 K) at 83 to 99 K/ps, with its pressure corrected to DFT's, to 45% of their starting temperature, and then to 300 K in a few ps. VASP, in r²SCAN+rVV10 without spin, then relaxed each glass's atoms and volume at 0 K. Springs kept the hot anions from pairing. So fast a quench leaves more disorder than a real glass has, and the composition may really crystallise or unmix.", "cell": "Number 4 of 6. One cell's values scatter about the glass's.", "atoms_in_the_cell": {"Ba": 7, "O": 65, "P": 4, "Si": 24}, "structure": {"method": "A learned potential's quench, last relaxed in r²SCAN+rVV10 by our DFT code.", "cubic_cell_side_angstrom": 11.426, "positions_angstrom": {"Ba": [[4.67, 9.48, 11.11], [3.65, 4.63, 2.38], [4.88, 5.01, 9.02], [4.46, 0.39, 7.73], [1.07, 2.16, 4.85], [8.76, 4.87, 3.67], [7.32, 8.63, 6.23]], "O": [[7.16, 7.44, 3.72], [0.85, 3.6, 0.6], [10.29, 0.82, 4.21], [0.76, 10.1, 11.14], [3.82, 1.76, 2.56], [8.18, 11.16, 4.97], [9.08, 9.45, 1.71], [11.42, 5.49, 10.41], [8.56, 5.24, 10.17], [2.76, 10.71, 1.33], [6.4, 1.69, 5.67], [2.89, 10.1, 4.41], [8.96, 5.61, 6.39], [6.58, 8.54, 1.5], [2.16, 5.62, 9.04], [11.18, 5.94, 5.17], [7.73, 3.89, 8.14], [2.14, 6.36, 6.15], [7.18, 3.07, 10.59], [10.86, 7.71, 2.49], [2.78, 1.8, 11.33], [5.03, 3.41, 4.38], [6.56, 6.19, 7.38], [10.66, 3.53, 6.14], [9.05, 10.92, 9.24], [2.82, 10.36, 9.44], [0.21, 1.5, 10.63], [0.72, 3.4, 8.9], [9.25, 0.92, 1.87], [8.28, 8.61, 8.66], [0.15, 10.16, 8.63], [8.56, 7.23, 0.41], [4.11, 7.98, 5.45], [9.67, 2.93, 9.7], [1.68, 7.05, 3.7], [11.17, 5.62, 7.82], [3.81, 7.12, 10.49], [1.41, 8.11, 9.56], [10.38, 2.97, 3.01], [1.8, 8.41, 1.45], [9.75, 10.62, 6.73], [5.26, 10.29, 5.78], [0.32, 10.7, 5.23], [6.55, 10.46, 8.93], [5.04, 4.34, 0.08], [5.06, 6.76, 2.42], [4.84, 0.5, 0.88], [4.96, 3.19, 6.97], [7.69, 9.61, 10.92], [8.21, 2.13, 3.87], [1.94, 9.03, 6.54], [9.83, 9.46, 4.21], [1.07, 5.93, 1.43], [0.14, 10.21, 2.28], [5.2, 9.09, 3.39], [2.38, 0.33, 6.39], [10.8, 1.16, 8.15], [7.49, 4.85, 1.11], [6.28, 2.64, 1.7], [1.86, 4.49, 4.26], [10.01, 5.14, 1.06], [1.43, 1.3, 1.76], [6.18, 0.55, 3.29], [3.53, 7.52, 7.99], [6.98, 4.13, 5.7]], "P": [[5.99, 7.84, 2.84], [9.57, 1.69, 3.08], [7.88, 9.86, 9.35], [5.72, 3.14, 5.67]], "Si": [[10.32, 11.03, 8.18], [1.36, 9.76, 9.64], [5.39, 1.36, 2.15], [3.12, 0.9, 1.29], [4.35, 9.47, 4.77], [2.7, 7.17, 9.38], [7.54, 5.04, 6.98], [11.07, 2.24, 9.3], [1.33, 9.95, 1.21], [10.02, 10.85, 5.1], [2.91, 7.74, 6.51], [1.84, 10.43, 5.67], [0.99, 7.31, 2.28], [8.04, 8.7, 0.79], [10.54, 5.06, 6.42], [8.66, 5.65, 0.29], [7.25, 0.92, 4.47], [10.33, 9.25, 2.7], [6.42, 3.71, 0.49], [1.36, 5.88, 4.82], [8.3, 3.73, 9.63], [0.65, 5.03, 9.0], [1.21, 2.05, 0.34], [0.11, 5.02, 0.51]]}}, "density": {"method": "The volume that VASP's r²SCAN+rVV10 gave after the learned potential's quench.", "known_error": "It was 4% from the measured density (root mean square) in 45 oxide glasses and dense films.", "g_per_cm3": 3.12}, "thermal_conductivity": {"method": "Calculated by the harmonic theory of Allen and Feldman, in r²SCAN+rVV10 without spin, by our plane-wave PAW DFT code. That relaxed the cell's atoms again at its volume, to 0.003 eV/Å, and found its force constants by perturbation theory, at 500 eV and Γ. They were interpolated to 4×4×4 wavevectors, with the long-ranged forces of the Born charges. A mode's diffusivity sums its couplings to the others by the heat flux, and we gave that sum's delta function a Gaussian's standard deviation of 1.4 meV, which is four spacings of the lower half of the modes. The modes have Bose–Einstein statistics, and the structure is frozen at every temperature. Anharmonicity, the long free paths of sound waves, any electrons' heat and a film's interfaces are left out.", "known_error": "It usually reads low, and it failed its check on films. For about 55 bulk oxide glasses at room temperature, it gave a median 0.8 of the measured value, and 0.65 to 1.1 for eight in ten. About a quarter of those were measured as diffusivities, which we multiplied by our own heat capacities. For 19 oxide and nitride films the median was 0.8 too, but that range was 0.5 to 1.6, and it predicted the changes between one laboratory's films no better than assuming none. In–Zn and In–Ga–Zn oxides read 0.45 to 0.75, and no oxide of Hf or Zr could be checked. Other temperatures are nearly unchecked, and the cold values can be much lower still, as Si₃N₄'s was at 100 K.", "at_300_k_w_per_m_k": 0.657, "along_x_y_and_z_at_300_k_w_per_m_k": [0.646, 0.641, 0.685], "by_temperature_w_per_m_k": {"100 K": 0.351, "150 K": 0.465, "200 K": 0.547, "250 K": 0.609, "300 K": 0.657, "400 K": 0.725, "500 K": 0.769, "600 K": 0.797}}, "dielectric_response": {"method": "Perturbation theory in r²SCAN+rVV10 by our DFT code, on a shifted 2×2×2 mesh, with the ions' part from the harmonic modes at Γ. One soft mode can dominate that part in a cell.", "known_error": "These weren't themselves checked against measurements. In 356 oxide cells both constants were a median 2% above those of a method in VASP, whose static constant erred by about 25% against measured oxides. That one was 1.6 to 1.8 times too high for five of nine films with much La or Zr, and only 0.4 to 0.6 of the four highest measured constants, those of Nb₂O₅, SrTa₂O₆, LaLuO₃ and a bismuth borate.", "electronic_dielectric_constant": 2.43, "static_dielectric_constant": 7.3, "mean_born_charges_e": {"Ba": 2.61, "O": -1.67, "P": 3.34, "Si": 3.2}}, "run_times": ["r²SCAN+rVV10 relaxation, perturbation theory with a field and Allen–Feldman sums in our DFT code (100 atoms): 472 s on 16 vCPUs (AMD EPYC)."]}